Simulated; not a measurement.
{"formula": "CsIBr4", "space_group": "C2/c", "property": "electric field gradients and quadrupole couplings", "method": {"name": "r²SCAN+rVV10", "program": "dft", "known_error": "In our tests on 74 crystals, 83 quadrupole couplings of various elements lay typically 10% from the measured ones, and within 25% four times in five, though small ones can be far off."}, "notes": ["The gradients are for atoms at rest. Vzz is the tensor's principal value of largest size. A coupling is the size of eQVzz/h, for the isotope's tabulated quadrupole moment Q (Stone, IAEA, INDC(NDS)-0833, 2021). A site's number counts its element's sites in the structure's order.", "Spin–orbit coupling is left out, which can move the gradients at and beside I. In our tests it moved some heavy elements' by next to nothing, and Bi's in Bi₂Se₃ by over half.", "The remaining notes are on the crystal's structure and ground state.", "The gap of a halide in r²SCAN+rVV10 is typically 25 to 35% too narrow, by our tests."], "values": {"sites": {"Cs": {"Vzz_1e21_V_per_m2": 3.48, "asymmetry": 0.68, "isotope": "133Cs", "quadrupole_coupling_size_MHz": 0.289, "highest_NQR_line_MHz": 0.059}, "I": {"Vzz_1e21_V_per_m2": -155, "asymmetry": 0.01, "isotope": "127I", "quadrupole_coupling_size_MHz": 2586, "highest_NQR_line_MHz": 776}, "Br1": {"Vzz_1e21_V_per_m2": 51.4, "asymmetry": 0.04, "Vzz_axis": "towards a neighbouring I", "isotope": "79Br", "quadrupole_coupling_size_MHz": 383, "highest_NQR_line_MHz": 192}, "Br2": {"Vzz_1e21_V_per_m2": 51.7, "asymmetry": 0.1, "Vzz_axis": "towards a neighbouring I", "isotope": "79Br", "quadrupole_coupling_size_MHz": 386, "highest_NQR_line_MHz": 193}}}, "structure": {"cell": {"a": 13.093, "b": 6.19, "c": 11.167, "beta": 96.54}, "sites": [["Cs", "4e", 0, 0.2526, 0.25], ["I", "4c", 0.25, 0.25, 0], ["Br", "8f", 0.048, 0.2451, 0.9227], ["Br", "8f", 0.2234, 0.0827, 0.6505]], "relaxed_in": "r²SCAN+rVV10", "starting_structure": "a calculated one from the Alexandria database"}, "ground_state": {"method": "r²SCAN+rVV10", "program": "dft", "energy_above_hull_meV_per_atom": 0, "magnetic_order": "none"}, "notes_on_the_results": {"notes": ["By Löwdin's projections, Br1's p orbital along the axis of Vzz holds 1.46 electrons, and the two across it 1.90 each on average; Br2's p orbital along the axis of Vzz holds 1.47 electrons, and the two across it 1.92 each on average. These counts move charge from anions to cations, so they compare only between sites with like neighbours, and to about 0.03 electron. In our tests such counts followed large changes of a gradient, but not always those of about 10%."]}, "run_times": {"this_property": ["r²SCAN+rVV10 single point with electric field gradients (12 atoms, 96 k-points): 15 s on 16 vCPUs (Intel Xeon).", "r²SCAN+rVV10 single point (12 atoms, 96 k-points): 17 s on 16 vCPUs (Intel Xeon).", "Together these used 8.5 vCPU-minutes."]}}